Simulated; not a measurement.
{"formula": "Rb2VI4Br2", "space_group": "C2/m", "property": "effective masses", "method": {"name": "r²SCAN+U+rVV10 without spin–orbit coupling or phonons, as the bare bands' conductivity masses, averaged over each edge's carriers at 300 K", "program": "The DFT code and BoltzTraP2 26.3.1"}, "notes": ["A carrier's mass is the harmonic mean over directions.", "The distance to the next band is the least at one k-point, among the states within 0.1 eV of the edge.", "A density-of-states mass is that of one band with both spins which would hold as many carriers.", "Spin–orbit coupling on its heavy atoms can change the masses markedly.", "The moments are held in their order, which a real crystal may have lost at 300 K. Another order, even of nearly the same energy, can halve or double a heavy mass.", "These masses can depend strongly on the U, and with the same U two codes differed by a quarter in one of our tests. Real carriers in such a crystal may hop as small polarons, which are left out.", "Coordinates of k are in the reciprocal axes of the conventional cell.", "The remaining notes are on the crystal's structure and ground state.", "The ground state's two gaps alone don't show whether spin–orbit coupling has inverted the bands.", "In our tests on five chlorides and bromides, the gap in r²SCAN with a U was up to 1.5 eV too narrow.", "r²SCAN+U+rVV10 can choose the wrong magnetic order, or give one to a crystal that really has none.", "A U can give moments to a compound with one d electron that really has none, as it does the metal SrVO₃, and VO₂, whose ions really pair."], "caution": "Some of these results are doubtful; see the notes after them.", "values": {"electron_mass_mₑ": 4.5, "electron_masses_by_direction_mₑ": {"at 11° from a": 2.8, "at 11° from the normal to the ab plane": 6.4, "along b": 6.6}, "electron_density_of_states_mass_mₑ": 6.0, "effective_density_of_conduction_states_at_300_K_per_cm3": 3.7e+20, "conduction_bottom_at": "zone-boundary point k = (0.5, 0.5, 0)", "distance_to_the_next_conduction_band_of_its_spin_eV": 0.0, "distance_to_the_conduction_bottom_of_the_other_spin_eV": 1.13, "hole_mass_mₑ": 1.1, "hole_masses_by_direction_mₑ": {"along b": 0.63, "at 30° from the normal to the ab plane": 1.1, "at 5° from [10−1]": 5.2}, "hole_density_of_states_mass_mₑ": 1.8, "effective_density_of_valence_states_at_300_K_per_cm3": 6e+19, "valence_top_at": "near k = (0.41, 0, 0.33)", "distance_to_the_next_valence_band_of_its_spin_eV": 0.11, "distance_to_the_valence_top_of_the_other_spin_eV": 0.01}, "structure": {"cell": {"a": 12.86, "b": 8.008, "c": 6.422, "beta": 99.16}, "sites": [["Rb", "4i", 0.3535, 0, 0.2195], ["V", "2a", 0, 0, 0], ["I", "8j", 0.1078, 0.246, 0.2554], ["Br", "4i", 0.1351, 0, 0.784]], "relaxed_in": "r²SCAN+U+rVV10 (U = 1 eV on V)", "starting_structure": "a calculated one from the Alexandria database"}, "ground_state": {"method": "r²SCAN+U+rVV10", "program": "dft", "energy_above_hull_meV_per_atom": 94, "magnetic_order": "ferromagnetic", "kind_of_order_is_decided_in_this_method": false}, "notes_on_the_results": {"notes": ["The gap of these bands, 0.24 eV, is well under HSE06's, 1.04, but HSE06 can overstate the gaps of such compounds, so either may be the nearer.", "The real crystal may be a metal, without these band edges.", "The remaining notes are on the crystal's structure and ground state.", "The magnetic order is undecided, since the lowest states are too close to rank with confidence."], "on_the_method": {"known_error": "We have no test on magnets or on bands as narrow as its electrons', whose masses depend strongly on the functional and the U, and whose real carriers often hop as small polarons."}}, "run_times": {"this_property": ["r²SCAN+U+rVV10 single point with band energies, 6 runs (9 atoms, 144 k-points, spin-polarised): from 18 s (bands at 55 k-points) to 3.1 min (bands at 320 k-points) on 16 vCPUs (Intel Xeon), summing to 5.5 min.", "BoltzTraP2, band interpolation and Boltzmann transport (9 atoms, 11 bands, 555 irreducible k-points): 7 s on 4 vCPUs (Intel Xeon).", "Together these used 89 vCPU-minutes."]}}